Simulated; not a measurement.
{"formula": "FrHo5S8", "space_group": "C2/m", "property": "refractive index and optical absorption", "method": {"name": "r²SCAN+rVV10 by independent particles, moved to HSE06's gap, without excitons, local fields, phonons or spin–orbit coupling", "program": "our DFT code", "known_error": "We have no test with 4f electrons held in the core, and in our tests on 54 other crystals with direct gaps over 1.2 eV, it missed the refractive index measured below the gap by 3% on average."}, "notes": ["The 4f electrons of Ho are held in the core, so every transition from or to them is missing, and the real crystal can absorb light below these onsets.", "The onsets share the error of HSE06's gap. In our tests on six semiconductors with 4f electrons in the core, HSE06's gap was narrower than the measured one, mostly an edge of absorption, by 0.35 eV on average and by up to 0.6.", "Coordinates of k are in the reciprocal axes of the conventional cell.", "The remaining notes are on the crystal's structure and ground state.", "Nearly all the compounds of Fr from which the hull is built are copies of like elements' compounds, so a missing competing phase is likelier than usual.", "Ho is calculated as trivalent, with its 4f electrons held in the core, so their moment and levels are left out. Its PAW file is pslibrary's, regenerated with an added f projector that was set by agreement with VASP.", "The gap in r²SCAN+rVV10 is usually too narrow, but the 4f levels that are left out, above all Pr's and Tb's, can really lie inside a wide gap, and make the real one narrower still.", "The ground state's values with spin–orbit coupling are our DFT code's without it, plus the changes that VASP finds in r²SCAN, since our DFT code can't add it with our PAW files that hold 4f electrons in the core."], "values": {"refractive_index_at_long_wavelengths": 2.29, "electronic_permittivity": 5.23, "refractive_index_at_589_nm": 2.4, "refractive_index_at_589_nm_by_polarisation": {"at 18° from c": 2.34, "at 32° from a": 2.41, "along b": 2.46}, "birefringence_at_long_wavelengths": 0.092, "birefringence_at_589_nm": 0.115, "abbe_number": 14, "onset_of_direct_absorption_at_1_per_μm_eV": 3.47, "onset_above_band_gap_eV": 0.48, "onset_of_direct_absorption_at_10_per_μm_eV": 3.83, "direct_absorption_at_589_nm_per_μm": 0, "efficiency_of_an_ideal_solar_cell_0.5_μm_thick_by_direct_absorption_percent": 1.8}, "structure": {"cell": {"a": 20.131, "b": 3.953, "c": 9.603, "beta": 103.61}, "sites": [["Fr", "2a", 0, 0, 0], ["Ho", "2d", 0, 0.5, 0.5], ["Ho", "4i", 0.157, 0, 0.4514], ["Ho", "4i", 0.2018, 0, 0.841], ["S", "4i", 0.078, 0, 0.6469], ["S", "4i", 0.2717, 0, 0.3534], ["S", "4i", 0.3296, 0, 0.0038], ["S", "4i", 0.4165, 0, 0.6851]], "relaxed_in": "r²SCAN+rVV10", "starting_structure": "a guess, made by putting other elements into another crystal's structure, with its cell estimated from like compounds, by learned potentials and a fit to DFT's volumes"}, "ground_state": {"method": "r²SCAN+rVV10", "program": "our DFT code", "energy_above_hull_meV_per_atom": 1, "magnetic_order_without_4f_moments": "none"}, "notes_on_the_results": {"notes": ["Every transition is moved up by 0.54 eV, which makes the least direct gap 3.16 eV, as in HSE06. The band gap in HSE06 is 3.00 eV, and without phonons nothing is absorbed between the two.", "The transition across r²SCAN+rVV10's least direct gap, at a point near k = (0.23, 0, 0.01), is weak: its Kane energy 2|p|²/m is 0.02 eV, as a mean over polarisations. The first transition at that point whose mean Kane energy is 1 eV or more lies 0.76 eV higher.", "Direct absorption that is under 1 per μm, but can still matter in a thick piece, begins at the least direct gap of 3.16 eV.", "Some polarisation reaches 1 per μm at 3.26 eV, and at 3.59 eV all of them do, a spread of 0.33 eV. The first polarisation lies along b and the last at 19° from a, 90° apart. In between, the strongest absorption falls back to 0.93 per μm, at 3.42 eV.", "Up to 10 eV, the mean ε₂, smoothed by 0.1 eV, has peaks of 6.2 at 4.7 eV and 7.2 at 7.5 eV.", "Sunlight (AM1.5G) offers 1.9 mA/cm² above the band gap of 3.00 eV, of which a film 500 nm thick on a mirror, with no reflection at its front, absorbs 0.7 by direct transitions. With only the radiative loss of a perfect absorber with that gap, a film's efficiency would be 1.8%."]}, "run_times": {"this_property": ["Our DFT code, HSE06 single point with band energies (14 atoms, 36 k-points, bands at 5 k-points): 4.7 min on 32 vCPUs (Intel Xeon).", "Our DFT code, r²SCAN+rVV10 single point with independent-particle optics, 2 runs (14 atoms, 60 k-points): 1.8 min (1 k-point for the optics, 55 empty bands) and 14 min (92 empty bands, k·p interpolation between the k-points) on 4 vCPUs (Intel Xeon).", "Together these used 3.6 vCPU-hours."]}}